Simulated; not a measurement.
{"formula": "PuICl", "space_group": "P3m1", "property": "magnetic ordering temperature, exchange couplings and magnons", "method": {"name": "r²SCAN linear response, with a classical Monte Carlo", "program": "The DFT code and UppASD 6.0.2", "known_error": "Our tests had too few crystals with such spins to give its error, but a weak ferromagnet's temperature can be over ten times too high."}, "notes": ["These values belong to the calculated collinear order, which may well not be the real one, and another order would have others.", "The spins are turned slightly, with all the electrons free to relax, and the energy is mapped on E = −Σ J e·e over pairs of unit vectors, so a positive J favours parallel spins.", "The response is on a k-mesh of 1,125 points, with 42 empty bands and a smearing of 0.1 eV.", "The Curie–Weiss temperature is much rougher than an ordering temperature, and can have the wrong sign where couplings compete.", "The remaining notes are on the crystal's structure and ground state.", "A partly filled 5f shell has several states in r²SCAN, and a calculation can end in one that is up to 0.1 eV per atom above the lowest, with another gap and another ranking of the magnetic orders. In our tests, r²SCAN's volumes for metals with moments on plutonium ran from 6% too small to 10% too large. In our tests, r²SCAN put plutonium's dihalides, Pu₂Cl₅ and Pu₂Br₅ 50 to 150 meV per atom below mixtures of the metal and the trihalide. That is doubtful, since a study of the phase diagram of Pu and PuCl₃ found no lower chloride (Los Alamos report LADC-5728).", "The ground state's moments on plutonium are the spins alone, without the orbital moments that spin–orbit coupling brings. The real moments on plutonium, and their order, may be quite different, and in many such metals they vanish.", "DFT can miss strong correlation in the 5f bands of plutonium, so the real states at the Fermi level may be quite different.", "Without a U, r²SCAN+rVV10 can turn an insulating oxide or halide with moments into a metal.", "r²SCAN+rVV10 can give a metal moments that are too large, or that the real one lacks, and can choose the wrong order."], "caution": "Some of these results are doubtful; see the notes after them.", "structure": {"cell": {"a": 4.114, "c": 6.712}, "sites": [["Pu", "1a", 0, 0, 0], ["I", "1b", "1/3", "2/3", 0.3081], ["Cl", "1c", "2/3", "1/3", 0.7699]], "relaxed_in": "r²SCAN+rVV10", "starting_structure": "a calculated one from the Alexandria database"}, "values": {"curie_temperature_K": null}, "ground_state": {"method": "r²SCAN+rVV10", "program": "dft", "energy_above_hull_meV_per_atom": 86, "magnetic_order": "ferromagnetic", "kind_of_order_is_decided_in_this_method": false}, "notes_on_the_results": {"notes": ["Because of the f moments of Pu, none of the figures below is given as a value.", "An oxide or a halide without a gap is often a false metal, whose couplings can be far from the real crystal's.", "In this calculation it is a metal. Its spins are Pu 6.00 μB, with what they induce around them. Spin–orbit coupling is left out, and the functional describes the f moments of Pu badly, so what follows may be far from the truth.", "The chief couplings in meV, each with the first atom's number of such neighbours: Pu–Pu +33.4 (6 at 4.11 Å), +1.4 (6 at 7.13 Å), +0.07 (12 at 7.87 Å), +1.5 (6 at 8.23 Å).", "All of one atom's couplings add up to: Pu +219 meV. The model fades them out between 7 and 14 Å, and each sum is of the faded ones, though the chief couplings are given whole.", "In the model this order is stable against every small turn, so no spiral, canting or other order lies lower.", "In a classical Monte Carlo (UppASD) it orders at 491 K, against 848 K in mean field. In one direction its order has next to no stiffness, since its layers or chains are hardly coupled or since couplings cancel, and a lone layer or chain of such spins never quite orders. So the Monte Carlo's figure is only an estimate: the temperature at which the order spreads across the finite sample that was simulated, or across one of its layers. Whether and where the real crystal orders would depend on its anisotropy and on quantum fluctuations, which are left out. The Curie–Weiss temperature is +848 K.", "Magnons, by UppASD's linear spin-wave theory without anisotropy: their band is 105 meV wide, and the stiffness D of ħω = Dq² is 106 meV Å², the geometric mean of three principal values that run from 8.4 to 380. That is an exchange stiffness A of 2.6 pJ/m. The higher magnons would be broadened by the electrons' spin flips.", "The remaining notes are on the crystal's structure and ground state.", "The magnetic order is undecided, since the lowest states are too close to rank with confidence."]}, "run_times": {"this_property": ["r²SCAN single point (3 atoms, 196 k-points, spin-polarised, light settings): 24 s on 4 vCPUs (Intel Xeon).", "r²SCAN single point with exchange couplings (3 atoms, 1,125 k-points, spin-polarised): 3.3 min on 16 vCPUs (Intel Xeon).", "UppASD, classical Heisenberg Monte Carlo temperature scan with the model's ground state and spin waves (1 spin and 50 couplings per cell, supercells of some thousands of spins): 20 s on 16 vCPUs (Intel Xeon).", "Together these used 59 vCPU-minutes."]}}